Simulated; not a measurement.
{"property": "capture of carriers at a defect's level", "host": "4H-SiC", "formula": "SiC", "space_group": "P6_3mc", "defect": "Cl on a site of C next to an interstitial C", "symbol": "Cl_C–C_i", "level": "(0/-1)", "lies_on": "the hexagonal site of C", "series": ["Capture at the levels of Cl_C–C_i in 4H-SiC", "Capture at the (0/-1) level of Cl_C in 4H-SiC, alone and with a neighbouring defect", "Capture at the (0/-1) level of C_i in 4H-SiC, alone and with a neighbouring defect"], "method": "Every value is calculated by DFT, and not measured, in our plane-wave PAW DFT code. Each is under its method's name: the screened hybrid HSE06; DD-r²SCAN, which is r²SCAN with a share of 1/ε∞ = 0.151 of unscreened exact exchange; the middle-range hybrid HISS; or plain r²SCAN, whose gap is too narrow. The cell has 160 sites, on r²SCAN's lattice, with a shifted 2×2×2 k-mesh and smooth cutoffs centred on 390 eV (HSE06, DD-r²SCAN, HISS and r²SCAN). Each charge's start came from a search of many sites, shapes and spins in r²SCAN and HSE06, on an earlier build. HSE06 relaxed those starts. To find two states that a downhill path joins, one charge's structure is then given the other charge and relaxed. Each method relaxed both states at those spins, and followed each along the line through the minima, with closed shells kept unpolarised. Lower electronic states were searched for at both minima's structures, and not at the other points. The points take a looser SCF tolerance than the default, which moved a test's energy by under 0.2 meV. Where the carrier leaves its orbital on the defect, the difference of the two curves is extended as a straight line. Levels have Kumagai and Oba's correction (Phys. Rev. B 89, 195205), and count from that method's own band edges. The ions beyond the cell are added, as a second vibration that a point charge displaces, to the relaxation energies, Huang–Rhys factors, light, barriers and cross-sections. Cross-sections follow Alkauskas, Yan and Van de Walle (Phys. Rev. B 90, 075202), on each method's anharmonic curves. All take HSE06's electron–phonon coupling with the bands within 26 meV of the edge, uncorrected for the cell's charge, and a point charge's Sommerfeld factor at HSE06's harmonic mean mass. That analysis is by our own code. There is no spin–orbit coupling, dispersion term, vibrational entropy or narrowing of the gap by vibrations.", "lab_check": {"result": "This kind missed most of the marks that were set before it was compared with measurements. Only its levels passed. The figures are HSE06's, mostly for Si, Ge and GaN, and no gate oxide or silicon nitride was checked.", "levels": "Passed in HSE06 and DD-r²SCAN, and missed in the other two. 55 of 57 were found, and missed by 0.13 eV on average (10% of the gap), and by up to 0.67. DD-r²SCAN's missed by 0.13, HISS's by 0.18 and r²SCAN's by 0.28. Differences within a host missed by 0.14 eV, which is 90% of their mean size, though those over 0.2 eV had the right sign in 93% of pairs. The only three in oxides (Ga₂O₃ and ZnO) were all about 0.4 eV too shallow (34 to 71% of their depth). HSE06's gaps of GaN and AlN are 8% too narrow, and the other hybrids' 5 to 16% too wide. Oxides' gaps may be further off.", "relaxation_energies": "Missed. 20 were too large by 0.17 eV on average (53% of the measured mean), as an offset and not a factor, and the other hybrids' were larger still. In GaN about 0.07 eV of that comes from how the measured ones are defined. Changes within a host were good to 28%, and those over 0.1 eV had the right sign in 96% of pairs. Ten phonon energies were 37% too low, largely as they leave out the ions beyond the cell.", "light": "Missed. All 16 energies were too low, by 0.45 eV on average (17%; DD-r²SCAN's missed by 12% and HISS's by 11%) and by up to 1.3 in ZnO, though changes over 0.2 eV within a host all had the right sign. Ten widths in GaN were within 11% on average, but their order was unreliable.", "cross_sections": "Missed badly. 30 of 44 got a value. The 16 that release under three times their relaxation energy were off by a median factor of 10, and by up to 10⁵. The other 14 were off by a median factor of about 6,000, and by up to 10¹⁰ or more, nearly all too low, as were all 7 at attractive centres.", "barriers": "Missed. The cross-sections' own had a value for only 11, which missed by 0.02 eV on average, or as much as their size. Of the 16 classical barriers on the curves, 8 were under 0.1 eV, and the rest were 0.12 to 2.3 eV. So a high barrier or a small cross-section here doesn't show that the real capture is slow."}, "known_error": "A random sample, of 69 levels of 25 defects, was repeated in HSE06 in a cell about twice as large, at one k-point. In gaps over 2 eV the levels moved by 0.3% of the gap on average, the relaxation energies by 1.5% of their mean and the barriers by 5% of theirs. In narrower gaps those were 1.3%, 7% and 27%, the last mostly in a few cases. Cross-sections typically moved under twofold, but at worst by over 10⁵ (in Ge). By the later, fuller set of those repeats, about one in nine distances between the minima, and one in seven Huang–Rhys factors, moved by 10% or more. Searching 26 crossings in all coordinates changed their barriers by about 20% of their mean, and lowered 5 by over 0.1 eV. In a small cell, VASP's HSE06 repeated 172 sums of the two relaxation energies to 0.3% of their mean in the wider gaps, and to 0.5% in the narrower. In one more it ended in another electronic state, and was 55% higher. A barrier that rests on an extended curve is rough. Searching 61 defects again, with three times the random moves, found a lower state at 7 of their 183 stable charges (4%).", "definitions": "Q is the mass-weighted distance along the straight line from the higher charge's minimum (x = 0) to the lower's (x = 1). A charge's relaxation energy is its energy at the other's structure above its own minimum. Its phonon energy is from the cell's curvature along Q about that minimum, and its Huang–Rhys factor counts the phonons in its relaxation. A barrier on the curves is the least classical energy at which the two states meet, with the carrier at its band's edge. Tunnelling or a crossing off the line can make a real activation energy far lower, and a repulsive centre's field adds to it. Marcus's is (released − λ)²/4λ, for the mean relaxation energy λ, where the two are within twofold. A capture is inverted if it releases more than the final charge's relaxation energy. Light's energies are vertical ones, between the level and that band's edge. They're given where they lie in the gap and both charges keep the carrier on the defect, and don't show that it glows. A width is at half height, for a Gaussian. It takes one vibration along the line for all those in the cell, and so is narrower than they would give wherever soft and stiff ones both take part. A cross-section is for direct capture by many phonons alone, into one final structure, and is the coefficient over √(3kT/m), with the density-of-states mass. It leaves out capture through excited or hydrogen-like states, other vibrations, Auger capture and light, so a real one can be far larger. The carrier is taken to be in its band, though many oxides trap holes by themselves. A host's atom between the sites, with an empty site beside it, has sometimes just swung aside by about 1 Å, with its bonds whole. A small v is a vacancy.", "notes_with_values_in_HSE06_unless_they_name_another_method": ["Some of these results are doubtful; see the notes after them."], "band_gap_eV": {"HSE06": 3.14, "DD-r²SCAN": 3.5, "HISS": 3.68, "r²SCAN": 2.61}, "level_above_valence_band_eV": {"HSE06": 2.91, "DD-r²SCAN": 3.1, "HISS": 3.35, "r²SCAN": 2.47}, "distance_between_the_minima_u½Å": {"HSE06": 0.81, "DD-r²SCAN": 0.84, "HISS": 0.87, "r²SCAN": 0.79}, "longest_move_of_an_atom_Å": {"HSE06": 0.07, "DD-r²SCAN": 0.07, "HISS": 0.08, "r²SCAN": 0.07}, "part_of_each_relaxation_energy_from_ions_beyond_the_cell_eV": 0.09, "states": [{"charge": 0, "net_spin_μB": 1, "structure_in_HSE06": "One Cl lies between the sites, with 1 C at 1.68 Å and 3 Si at 2.02 to 2.45 Å. Of the host's other atoms, these have drawn together: Si–Si from 3.08 to 2.50 Å and Si–Si from 3.08 to 2.49 Å. Of the host's other atoms, these have drawn apart: Si–C from 1.88 to 3.38 Å.", "relaxation_energy_eV": {"HSE06": 0.45, "DD-r²SCAN": 0.49, "HISS": 0.54, "r²SCAN": 0.42}, "phonon_energy_meV": {"HSE06": 66, "DD-r²SCAN": 68, "HISS": 70, "r²SCAN": 65}, "Huang_Rhys_factor": {"HSE06": 6.2, "DD-r²SCAN": 6.7, "HISS": 7.2, "r²SCAN": 5.8}}, {"charge": -1, "net_spin_μB": 0, "structure_in_HSE06": "One Cl lies between the sites, with 1 C at 1.69 Å and 3 Si at 2.06 to 2.45 Å. Of the host's other atoms, these have drawn together: Si–Si from 3.08 to 2.39 Å, Si–Si from 3.08 to 2.50 Å and Si–Si from 3.08 to 2.39 Å. Of the host's other atoms, these have drawn apart: Si–C from 1.88 to 3.45 Å.", "relaxation_energy_eV": {"HSE06": 0.35, "DD-r²SCAN": 0.4, "HISS": 0.43, "r²SCAN": 0.33}, "phonon_energy_meV": {"HSE06": 63, "DD-r²SCAN": 65, "HISS": 67, "r²SCAN": 61}, "Huang_Rhys_factor": {"HSE06": 5.0, "DD-r²SCAN": 5.5, "HISS": 5.9, "r²SCAN": 4.7}}], "electron_capture": {"reaction": "Cl_C–C_i(0) + e⁻ → Cl_C–C_i(-1)", "centre": "neutral", "energy_released_eV": {"HSE06": 0.23, "DD-r²SCAN": 0.4, "HISS": 0.33, "r²SCAN": 0.13}, "barrier_on_the_curves_eV": {"HSE06": 0.01, "DD-r²SCAN": 0.0, "HISS": 0.01, "r²SCAN": 0.04}, "Marcus's_barrier_eV": {"HSE06": 0.02, "DD-r²SCAN": 0.0, "HISS": 0.01, "r²SCAN": 0.04}, "absorbed_light_that_frees_the_carrier_eV": {"HSE06": 0.68, "DD-r²SCAN": 0.9, "HISS": 0.87, "r²SCAN": 0.56}, "direct_multiphonon_cross_section_at_300_K_cm²": {"HSE06": 1.5e-14, "DD-r²SCAN": 2.4e-14, "HISS": 1.8e-14, "r²SCAN": 6.8e-15}, "its_range_among_the_hybrids_in_decades": 0.2, "in_HSE06": {"coupling_eV_per_u½Å": 0.13, "coupling_taken_at": "Cl_C–C_i(-1)", "Sommerfeld_factor_at_300_K": 1.0, "coefficient_at_300_K_cm³_per_s": 3e-07, "cross_section_cm²": {"150 K": 2.3e-14, "450 K": 1.1e-14}, "its_activation_energy_near_300_K_eV": -0.02}}, "hole_capture": {"reaction": "Cl_C–C_i(-1) + h⁺ → Cl_C–C_i(0)", "centre": "attractive", "energy_released_eV": {"HSE06": 2.91, "DD-r²SCAN": 3.1, "HISS": 3.35, "r²SCAN": 2.47}, "barrier_rests_on_an_extended_curve_in": "HSE06, DD-r²SCAN and r²SCAN", "barrier_on_the_curves_eV": {"HSE06": "over 2.5", "DD-r²SCAN": "over 2.5", "HISS": "over 2.5", "r²SCAN": "over 2.5"}, "Marcus's_barrier_eV": {"HSE06": "over 2.5", "DD-r²SCAN": "over 2.5", "HISS": "over 2.5", "r²SCAN": "over 2.5"}, "emitted_light_eV": {"HSE06": 2.46, "DD-r²SCAN": 2.6, "HISS": 2.81, "r²SCAN": 2.05}, "its_width_at_0_K_eV": {"HSE06": 0.46, "DD-r²SCAN": 0.48, "HISS": 0.5, "r²SCAN": 0.45}, "absorbed_light_that_frees_the_carrier_eV": {"DD-r²SCAN": 3.49}, "doubts_on_the_cross_section": "In HSE06 the capture releases over three times its relaxation energy, where one vibration gives far too little, and other routes usually take over. An attractive centre often captures much faster through its hydrogen-like states.", "direct_multiphonon_cross_section_at_300_K_cm²": {"HSE06": "under 1e-24", "DD-r²SCAN": "under 1e-24", "HISS": "under 1e-24", "r²SCAN": "under 1e-24"}, "in_HSE06": {"coupling_eV_per_u½Å": 0.013, "coupling_taken_at": "Cl_C–C_i(0)", "Sommerfeld_factor_at_300_K": 13.0}}, "agreement_between_methods": {"the_level_lies": {"in the gap's upper half": "HSE06, DD-r²SCAN, HISS and r²SCAN"}, "the_lower_barrier_on_the_curves_is": {"the electron's": "HSE06, DD-r²SCAN, HISS and r²SCAN"}, "the_electron's_capture_is": {"not inverted": "HSE06, HISS and r²SCAN", "inverted": "DD-r²SCAN"}, "the_hole's_capture_is": {"inverted": "HSE06, DD-r²SCAN, HISS and r²SCAN"}, "range_of_λ_among_the_hybrids_as_percent_of_its_mean": 19}, "atoms_in_HSE06": {"orbital_that_takes_the_carrier": "By Löwdin's projections at x = 0.5 and one k-point, which can make like atoms differ, it has 28% on Si1 (mostly p) and 5% on C2 (mostly p), and 16% on the half of the atoms that is furthest from the defect.", "bonds_and_near_distances_that_change_most_Å_from_0_to_-1": ["Si1–Si4 2.504 → 2.390", "Si1–Si3 2.593 → 2.499", "Si1–Si5 2.488 → 2.395", "Si4–C4 1.877 → 1.921", "C2–Si1 1.975 → 2.016", "Si1–Cl1 2.022 → 2.061"], "columns": "atom | place at x = 0, in Å from the defect's middle | move to x = 1, in Å | moments at x = 0 and 1, in μB | Bader charges likewise", "nearest_atoms": ["Cl1 | 0.00 0.00 0.00 | 0.01 0.02 0.01 | 0.01 0.00 | -0.63 -0.59", "C1 | -1.66 -0.16 -0.24 | 0.00 0.00 0.00 | 0.01 0.00 | -1.87 -1.92", "Si1 | 1.10 1.45 0.88 | 0.05 0.03 0.03 | 0.24 0.00 | 2.38 1.91", "C2 | 2.23 0.11 -0.04 | 0.01 -0.03 -0.02 | 0.05 0.00 | -2.72 -2.73", "Si2 | -1.28 -1.87 0.57 | 0.01 0.01 0.00 | 0.00 0.00 | 2.87 2.87", "C3 | 0.48 1.05 2.58 | -0.03 -0.02 0.01 | 0.05 0.00 | -2.90 -2.90", "Si3 | 3.65 1.04 0.60 | -0.04 0.02 0.02 | 0.05 0.00 | 2.88 2.86", "Si4 | 2.04 1.94 3.15 | 0.00 0.00 -0.07 | 0.07 0.00 | 2.84 2.81", "Si5 | 2.03 3.74 0.59 | 0.00 -0.05 0.03 | 0.06 0.00 | 2.85 2.83", "C4 | 1.99 1.90 5.03 | 0.00 0.00 -0.02 | 0.01 0.00 | -2.87 -2.87"]}, "curves_in_HSE06": {"columns": "x | Q in u½Å | the cell's energy in eV above its own minimum, of Cl_C–C_i(0) | of Cl_C–C_i(-1). Brackets mark a point that the curve leaves out, as one charge's electrons are changing their state there or before it, and a dash one that wasn't obtained.", "points": ["-3.13 | -2.54 | 2.606 | –", "-2.16 | -1.75 | 1.355 | (1.921)", "-1.35 | -1.10 | 0.577 | (1.191)", "-0.63 | -0.51 | 0.132 | (0.636)", "0.00 | 0.00 | 0.000 | 0.265", "0.25 | 0.20 | 0.022 | 0.155", "0.50 | 0.41 | 0.088 | 0.072", "0.75 | 0.61 | 0.201 | 0.019", "1.00 | 0.81 | 0.360 | 0.000", "1.69 | 1.37 | 1.058 | 0.161", "2.32 | 1.88 | 2.018 | 0.624", "2.93 | 2.38 | 3.271 | 1.418", "3.56 | 2.88 | (4.858) | 2.617"]}, "host_crystal": {"primitive_cell_Å": ["3.0779 0.0000 0.0000", "-1.5390 2.6655 0.0000", "0.0000 0.0000 10.0772"], "supercell_matrix": [[0, 4, 0], [2, -1, -1], [-5, -2, 0]], "nearest_image_Å": 12.3, "means_over_directions_in_r²SCAN": {"optical_permittivity": 6.64, "static_permittivity": 10.0, "mean_longitudinal_optical_phonon_meV": 121}, "masses_of_one_band_and_valley_in_HSE06": {"electron": {"density_of_states": 0.35, "harmonic_mean": 0.34}, "hole": {"density_of_states": 1.6, "harmonic_mean": 0.68}}}, "notes_on_the_results": {"notes_with_values_in_HSE06_unless_they_name_another_method": ["In Cl_C–C_i(0), Cl has left its site.", "In Cl_C–C_i(-1), Cl has left its site."]}, "run_times": ["HSE06 relaxation and search for lower electronic states in our DFT code, 3 runs (161 atoms): 22 to 24 s each on one H100.", "HSE06 in our DFT code: both charges' relaxations, the points of both curves, and the searches for lower electronic states (161 atoms): 220 s on one H100.", "HSE06 relaxation of the perfect supercell, and band edges in the primitive cell, in our DFT code (160 atoms): 12 s on one H200.", "HSE06 electron–phonon couplings with the band edges in our DFT code (161 atoms): 95 s on one H100.", "DD-r²SCAN in our DFT code: both charges' relaxations, the points of both curves, and the searches for lower electronic states (161 atoms): 185 s on one H100.", "DD-r²SCAN relaxation of the perfect supercell, and band edges in the primitive cell, in our DFT code (160 atoms): 15 s on one H100.", "HISS in our DFT code: both charges' relaxations, the points of both curves, and the searches for lower electronic states (161 atoms): 191 s on one H100.", "HISS relaxation of the perfect supercell, and band edges in the primitive cell, in our DFT code (160 atoms): 33 s on one H200.", "r²SCAN in our DFT code: both charges' relaxations, the points of both curves, and the searches for lower electronic states (161 atoms): 829 s on 32 vCPUs (Intel Xeon 6975P-C).", "r²SCAN relaxation of the perfect supercell, and band edges in the primitive cell, in our DFT code (160 atoms): 17 s on 32 vCPUs (AMD EPYC)."]}